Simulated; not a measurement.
{"what": "Modifying a surface, as before an etch: H replaced by F, on Si(110), with one H on each top Si atom", "coverage": "9 exchanges in the cell, which is 7.2 per nm², or 3/2 for each (1×1) cell of the unreconstructed face", "series": "The coverage changes, through 1, 3, 6, 9 and 12 in the cell.", "method": "Plane-wave PAW DFT in our DFT code, with a smooth cutoff centred on 570 eV, a Γ-centred 3×3 mesh, a dipole correction, and Gaussian smearing of 0.02 eV, extrapolated to zero. Slabs and gases were relaxed in r²SCAN+rVV10. RPBE, rev-vdW-DF2 and HSE06 are single points on the r²SCAN+rVV10 structures and lattice, and of those only rev-vdW-DF2 has dispersion. The cell keeps the untreated lattice, so a modified layer can be strained. Energies have no zero-point, thermal or spin–orbit terms, and none is a barrier. Each slab's energy had a search for lower electronic states, spin-polarised ones included (a lighter one in HSE06). Each gas is the lowest of a few shapes, in each functional's own lowest spin, which needn't be the measured ground state.", "starting_surface": "H₂₄Si₆₀, over 125.4 Å². The slab was cut from the bulk crystal, with 5 atomic layers and an H-capped back. The lowest layer and its H are held.", "search": "Basin hopping with short anneals, on the learned potentials PET-MAD-XS and PET-MAD-S (1.6), which have no spin, tried 11,607 structures, with the added atoms on the surface, in its bonds and beneath it. The lowest structures on like materials, at a lower coverage (repeated at other sites) and with other added elements were also tried here, first on a learned potential. The surface's own atoms could move, but none was added or lost beyond the exchange, which fixes only the net composition. A structure didn't count if a molecule had come off (but for a hydride that hydrogen bonds hold), if two like added atoms had bonded, if one lay among the held atoms, or if it stood over 6 Å above the starting top. DFT calculated 16 of them and relaxed 4, with PET-MAD-S choosing the optimiser's steps. The lowest in this cell needn't be the real surface's form, nor one that it can reach.", "known_errors": "This kind's check against measurements passed for structures, and missed for energies and levels. In r²SCAN+rVV10, 25 bond lengths of adatoms on metals, Si and Ge were off by a mean 1.3% (0.03 Å), and the commonest site was right in all 30 layers, though for I on Ni(100) the lowest structure was a rebuilt one, and not the measured overlayer. It overbound H, O, Cl and I on metals by a mean 12% of the bond to the free atom (0.41 eV in 14 cases, against a mark of 8%), and by 28% in the four with a halogen. On those 14, rev-vdW-DF2 erred by 12% and RPBE by 5%. They take the lowest calculated coverage, which can be below the measured one. In r²SCAN+rVV10, eight changes of a work function, ionisation energy or electron affinity were off by a mean 38% (0.51 eV, against a mark of 25%), and 11 of 12 measured signs were right. The largest error was 87% (2.6 eV), for O on diamond, where the search found a rebuilt layer that the real surface needn't have. No binding energy was checked on a semiconductor. Against nine measured enthalpies of reactions among main-group gases, the bare electronic energies were off by a mean 2% (0.16 eV) in r²SCAN+rVV10, 8% in RPBE, 5% in rev-vdW-DF2 and 2% in HSE06. Against four of tungsten's fluorides, which also lack spin–orbit coupling, r²SCAN+rVV10 overbound by a mean 7% (0.9 eV). Removal energies haven't been checked against measurements, and aren't etch rates. They can jump by several eV between coverages, with how well the hole heals. Of about 1,600 whose remaining atoms another calculation also reached, a fifth were over 10% lower with the rest in its lowest known form. RPBE's removal energies can be far below the others'. In one test each on Si, TiN and HfO₂, relaxing the slabs in RPBE at its own volume raised them by 1, 5 and 19% (up to 0.65 eV), which closed under a fifth of that difference. A second search, twice as hard and from another seed, ended over 0.05 eV a cell above or below the first in 3 of 78 plain overlayers, and in 33 of 76 rebuilt layers. Those 33 differed by a median 3% of the mean reaction energy (0.04 eV), and four by over 10%. On the same structures and one k-point, VASP differed from our DFT code by a mean 0.7% in both 173 reaction energies (0.01 eV) and 100 removal energies (0.03 eV).", "lowest_structure_in_r²SCAN+rVV10": "The added atoms lie on the surface, and break none of its back bonds.", "reaction_energies_eV (negative is downhill)": [{"reaction": "H(surface) + HF(g) → F(surface) + H₂(g)", "mean_from_the_starting_surface": {"r²SCAN+rVV10": -0.98, "RPBE": -0.78, "rev-vdW-DF2": -0.94, "HSE06": -0.77}, "methods_on_its_sign": "they agree", "mean_from_6_to_9_in_the_cell": {"r²SCAN+rVV10": -0.92, "RPBE": -0.71, "rev-vdW-DF2": -0.87, "HSE06": -0.69}}, {"reaction": "H(surface) + 1/2 F₂(g) → F(surface) + 1/2 H₂(g)", "mean_from_the_starting_surface": {"r²SCAN+rVV10": -3.79, "RPBE": -3.48, "rev-vdW-DF2": -3.65, "HSE06": -3.67}, "methods_on_its_sign": "they agree"}], "taking_off_an_atom": {"about": "The energy to take one atom of the surface into the gas, alone or with ligands from within 5 Å. PET-MAD-S ranked up to 12 unlike atoms that have enough within that reach, mostly with only their own and the nearest others, and DFT relaxed what the easiest of those left behind. That had no further search, so each value is an upper bound on its reaction's energy in this cell. A lone atom was taken from a modified site. Bonds and moves are net changes, since a like atom can drop into the hole. Only these products were tried.", "from_this_surface": [{"leaves_as": "SiF(g)", "its_unpaired_electrons_in_r²SCAN+rVV10": 1, "energy_eV": {"r²SCAN+rVV10": 5.43, "RPBE": 4.43, "rev-vdW-DF2": 4.99, "HSE06": 5.14}, "methods_on_the_sign": "they agree", "bonds_cut": {"Si–Si": 3}, "net_bonds_gained_by_the_rest": {"Si–Si": 1}, "its_ligands": "It had 1 of its 1 ligand already.", "atoms_tried": 9, "largest_move_of_the_rest_Å": 1.77}, {"leaves_as": "SiF₂(g)", "its_unpaired_electrons_in_r²SCAN+rVV10": 0, "energy_eV": {"r²SCAN+rVV10": 3.76, "RPBE": 2.43, "rev-vdW-DF2": 3.08, "HSE06": 3.38}, "methods_on_the_sign": "they agree", "bonds_cut": {"Si–Si": 3, "Si–F": 1}, "net_bonds_gained_by_the_rest": {"Si–Si": 2}, "its_ligands": "It had 1 of its 2 ligands, and took 1 from other atoms.", "atoms_tried": 11, "largest_move_of_the_rest_Å": 1.27}, {"leaves_as": "SiF₄(g)", "its_unpaired_electrons_in_r²SCAN+rVV10": 0, "energy_eV": {"r²SCAN+rVV10": 3.16, "RPBE": 2.05, "rev-vdW-DF2": 2.84, "HSE06": 2.97}, "methods_on_the_sign": "they agree", "bonds_cut": {"Si–Si": 3, "Si–H": 1, "Si–F": 4}, "net_bonds_gained_by_the_rest": {"Si–Si": 3, "Si–H": 1}, "its_ligands": "It had none of its 4 ligands, and took 4 from other atoms.", "atoms_tried": 6, "largest_move_of_the_rest_Å": 3.0, "doubts": ["Some of these results are doubtful; see the notes after them."], "notes_on_the_results": {"doubts": ["It has little or no gap in r²SCAN+rVV10, and the mesh was chosen for a slab with one."]}}], "from_the_starting_surface": [{"leaves_as": "SiH(g)", "its_unpaired_electrons_in_r²SCAN+rVV10": 1, "energy_eV": {"r²SCAN+rVV10": 6.34, "RPBE": 5.36, "rev-vdW-DF2": 5.85, "HSE06": 6.21}, "methods_on_the_sign": "they agree", "bonds_cut": {"Si–Si": 3}, "net_bonds_gained_by_the_rest": {"Si–Si": 2}, "its_ligands": "It had 1 of its 1 ligand already.", "atoms_tried": 2, "largest_move_of_the_rest_Å": 1.29, "doubts": ["Some of these results are doubtful; see the notes after them."], "notes_on_the_results": {"doubts": ["It has little or no gap in r²SCAN+rVV10, and the mesh was chosen for a slab with one."]}}]}, "the_modified_layer": {"about": "All in r²SCAN+rVV10, as means over each group. For the surface's own atoms, two numbers are the values before and after the modification. Bonds are judged by distance. A back bond joins two of the starting surface's atoms, other than H and terminal groups, and counts as broken once it's 25% longer or another atom has gone into it. ICOHP (more negative for a stronger covalent bond, and not a bond energy) and the bond order ICOBI come from our DFT code's own, still provisional projection, and compare only between bonds of the same elements. Bader's charges are left out where their basins are in doubt. Löwdin's depend on the projection, and show only trends.", "added_atoms": [{"atoms": "9 F, bonded to 1 Si", "height_over_those_Å": 1.29, "Bader_charge_e": -0.87, "Löwdin_charge_e": -0.46, "F–Si": {"length_Å": 1.608, "ICOHP_eV": -8.03, "ICOBI": 0.65}}], "lowest_and_highest_added_atom_over_the_starting_top_Å": [0.07, 0.09], "mean_distance_to_the_nearest_like_added_atom_Å": {"F": 2.95}, "the_surface's_atoms": [{"atoms": "9 Si, bonded to 1 F of the added atoms", "rise_Å": 0.01, "Bader_charge_e": [0.67, 0.85], "change_of_Löwdin_charge_e": 0.52, "back_bonds_an_atom": {"before": 3.0, "kept": 3.0}, "kept_back_bonds": {"to": "Si", "length_Å": [2.346, 2.35], "ICOHP_eV": [-5.56, -5.73], "ICOBI": [0.951, 0.892]}}], "broken_back_bonds_in_the_cell": 0}, "levels_eV": {"about": "The edges are the highest filled and lowest empty levels on the mesh, from the vacuum over the top face. The whole slab's are often states of its untreated back, so the upper half's take only levels with a third or more of their weight above about the starting slab's middle, and can jump by 1 eV or more as a level crosses that share. They are a thin slab's, which may be surface states, and aren't the bulk's ionisation energy or electron affinity.", "edges": {"r²SCAN+rVV10": {"before": {"whole_slab": [-4.82, -3.59], "upper_half": [-4.82, -3.59]}, "after": {"whole_slab": [-6.04, -4.86], "upper_half": [-6.04, -4.86]}}, "HSE06": {"before": {"whole_slab": [-5.05, -3.4], "upper_half": [-5.05, -3.4]}, "after": {"whole_slab": [-6.37, -4.76], "upper_half": [-6.37, -4.76]}}}, "rise_of_the_vacuum_level_over_the_held_atoms'_potential": {"r²SCAN+rVV10": 1.28, "RPBE": 1.2, "rev-vdW-DF2": 1.25, "HSE06": 1.37}}, "other_structures": {"others_that_r²SCAN+rVV10_relaxed_to_within_0.01_to_0.2_eV_a_cell": 2, "some_with_other_sites_or_bonds (which needn't be the next lowest)": [{"r²SCAN+rVV10_energy_above_this_one_eV_a_cell": 0.69, "added_atoms": "9 F bonded to 1 Si. Broken bonds of the surface's own: 1. New ones: 1."}]}, "structure": {"about": "Relaxed in r²SCAN+rVV10, in Cartesian Å, and without its 48 deepest atoms.", "cell": [[11.531, 0.0, 0.0], [0.0, 10.872, 0.0], [0.0, 0.0, 30.0]], "added": ["F 5.77 3.16 12.18", "F 1.92 3.16 12.18", "F 3.84 0.95 12.18", "F 7.75 0.94 12.17", "F 11.47 0.94 12.17", "F 1.95 8.55 12.16", "F 5.74 8.55 12.16", "F 7.75 6.39 12.16", "F 11.47 6.39 12.16"], "others": ["H 3.84 6.34 12.11", "H 9.61 3.18 12.11", "H 9.61 8.60 12.10", "Si 3.84 5.46 10.91", "Si 9.61 9.48 10.90", "Si 9.61 4.06 10.90", "Si 5.76 4.11 10.89", "Si 1.93 4.11 10.89", "Si 7.71 10.85 10.89", "Si 11.51 10.85 10.88", "Si 5.77 9.52 10.88", "Si 1.92 9.52 10.88", "Si 3.84 10.87 10.88", "Si 7.71 5.42 10.87", "Si 11.51 5.42 10.87", "Si 3.84 6.80 8.98", "Si 5.77 2.73 8.97", "Si 1.92 2.73 8.97", "Si 9.61 2.71 8.97", "Si 7.68 1.35 8.97", "Si 0.01 1.35 8.97", "Si 9.61 8.15 8.96", "Si 3.84 1.36 8.96", "Si 7.69 6.79 8.96", "Si 0.00 6.79 8.96", "Si 1.92 8.16 8.96", "Si 5.77 8.16 8.96"]}, "run_times": ["r²SCAN+rVV10 relaxation of the starting surface in our DFT code, with other functionals' single points (84 atoms): 344 s on 16 vCPUs (AMD EPYC).", "r²SCAN+rVV10 relaxations of a gas in our DFT code, with other functionals' single points, 7 runs (2 to 5 atoms): 29 to 1,851 s each on 8 vCPUs (AMD EPYC).", "relaxations with the treatment undone, on the learned potential PET-MAD-S (1.6): 110 s on 16 vCPUs (AMD EPYC).", "r²SCAN+rVV10 relaxations of the surfaces that products leave behind, in our DFT code, with other functionals' single points, 2 runs (79 to 82 atoms): 886 to 13,450 s each on 16 vCPUs (AMD EPYC, Intel Xeon).", "HSE06 single points in our DFT code, from r²SCAN+rVV10's states (84 atoms): 1,144 s on 32 vCPUs (Intel Xeon).", "a look for atoms to remove, on the learned potential PET-MAD-S (1.6), 2 runs: 26 to 31 s each on 16 vCPUs (Intel Xeon).", "basin hopping on the learned potentials PET-MAD-XS and PET-MAD-S (1.6), 2 runs (84 atoms): 1,499 to 1,573 s each on 16 vCPUs (AMD EPYC).", "r²SCAN+rVV10 relaxations of a coverage's candidates in our DFT code, with other functionals' single points (84 atoms): 2,950 s on 16 vCPUs (AMD EPYC 9755).", "relaxations with a learned potential, and not DFT, 4 runs (84 atoms): 1 s each on one shared H100.", "HSE06 single points in our DFT code, from r²SCAN+rVV10's states (84 atoms): 89 s on one H100."]}